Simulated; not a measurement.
{"formula": "Fe2OF3", "space_group": "Cm", "property": "magnetic ordering temperature, exchange couplings and magnons", "method": {"name": "r²SCAN+U (U = 2.5 eV on Fe) fit to collinear orders' energies, with a classical Monte Carlo", "program": "The DFT code and UppASD 6.0.2", "known_error": "On oxides and fluorides with a U it was mostly too low, and came within a quarter of the measured ordering temperature for 7 of 9 in our first test but only 1 of 11 in a second, where it gave 0.1 to 2 times the measured one, and it was far too high for a ferromagnetic iodide."}, "notes": ["The couplings are from the energies of collinear orders, with the relaxed crystal held. 24 runs were made, in cells of up to 24 atoms. The k-meshes have 72 to 125 points.", "The Curie–Weiss temperature is much rougher than an ordering temperature, and can have the wrong sign where couplings compete.", "A coupling's neighbours are the number of such pairs that an atom of its first site has, on average.", "With a U the couplings and magnons may still be too strong. Classical spins order too low, which can hide that in the temperature.", "An element's sites are numbered as they come in the structure.", "The remaining notes are on the crystal's structure and ground state.", "In our tests on five chlorides and bromides, the gap in r²SCAN with a U was up to 1.5 eV too narrow. We have tested no fluoride, whose gap may be several eV too narrow.", "r²SCAN+U can choose the wrong magnetic order, or give one to a crystal that really has none."], "caution": "Some of these results are doubtful; see the notes after them.", "structure": {"cell": {"a": 8.957, "b": 6.887, "c": 6.228, "beta": 133.19}, "sites": [["Fe", "2a", 0, 0, 0], ["Fe", "2a", 0.0032, 0, 0.5089], ["Fe", "2a", 0.4623, 0, 0.7145], ["Fe", "2a", 0.539, 0, 0.2977], ["O", "2a", 0.1814, 0, 0.4263], ["O", "2a", 0.8275, 0, 0.5945], ["F", "2a", 0.2268, 0, 1.0004], ["F", "2a", 0.7834, 0, 0.0225], ["F", "4b", 0.0021, 0.3072, 0.5258], ["F", "4b", 0.0028, 0.3042, 0.993]], "relaxed_in": "r²SCAN+U (U = 2.5 eV on Fe)", "starting_structure": "a calculated one from the Materials Project"}, "values": {"curie_temperature_K": 209, "mean_field_temperature_K": 465, "curie_weiss_temperature_K": -592, "model_keeps_the_order": true, "magnon_bandwidth_meV": 60, "mean_spins_with_what_they_induce_μB": {"Fe1": 5.0, "Fe2": 4.0, "Fe3": 5.0, "Fe4": 4.0}, "chief_couplings": [{"pair": "Fe1–Fe2", "distance_Å": 3.08, "neighbours": 1, "spins": "parallel", "J_meV": -28.8}, {"pair": "Fe1–Fe2", "distance_Å": 3.15, "neighbours": 1, "spins": "parallel", "J_meV": -11.9}, {"pair": "Fe3–Fe4", "distance_Å": 3.11, "neighbours": 1, "spins": "parallel", "J_meV": 1.8}, {"pair": "Fe2–Fe3", "distance_Å": 3.37, "neighbours": 1, "spins": "opposed", "J_meV": -49.2}, {"pair": "Fe2–Fe3", "distance_Å": 3.78, "neighbours": 2, "spins": "opposed", "J_meV": -9.9}, {"pair": "Fe2–Fe3", "distance_Å": 3.89, "neighbours": 1, "spins": "opposed", "J_meV": -3.5}, {"pair": "Fe1–Fe4", "distance_Å": 3.39, "neighbours": 1, "spins": "opposed", "J_meV": -67.2}, {"pair": "Fe1–Fe4", "distance_Å": 3.81, "neighbours": 1, "spins": "opposed", "J_meV": -9.2}, {"pair": "Fe1–Fe4", "distance_Å": 3.81, "neighbours": 2, "spins": "opposed", "J_meV": -2.8}, {"pair": "Fe2–Fe4", "distance_Å": 3.4, "neighbours": 1, "spins": "opposed", "J_meV": -20.2}, {"pair": "Fe2–Fe4", "distance_Å": 3.78, "neighbours": 2, "spins": "opposed", "J_meV": -1.5}, {"pair": "Fe2–Fe4", "distance_Å": 3.86, "neighbours": 1, "spins": "opposed", "J_meV": -2.6}, {"pair": "Fe1–Fe3", "distance_Å": 3.42, "neighbours": 1, "spins": "opposed", "J_meV": -53.5}, {"pair": "Fe1–Fe3", "distance_Å": 3.78, "neighbours": 2, "spins": "opposed", "J_meV": -9.6}, {"pair": "Fe1–Fe3", "distance_Å": 3.83, "neighbours": 1, "spins": "opposed", "J_meV": -7.2}]}, "ground_state": {"method": "r²SCAN+U", "program": "dft", "energy_above_hull_meV_per_atom": 47, "magnetic_order": "ferrimagnetic"}, "notes_on_the_results": {"notes": ["They are fitted to E = −Σ J e·e over pairs of unit vectors, so a positive J favours parallel spins. There are 16 couplings, out to 3.9 Å, which take in those of longer bonds. Of the couplings, 1 is too small to tell from none, and taken as none. The fit misses the energies by 0.65 meV per spin, where those energies span 130 meV per spin.", "All of one atom's couplings add up to: Fe1 +121, Fe2 +57.5, Fe3 +154, Fe4 +110 meV. In such a sum each counts as positive where it favours this order. In the model, parallel spins lie 130 meV per spin above this order, with the structure held.", "This order isn't quite stable in the model, but cooling it in UppASD finds nothing that is lower by a thousandth of its energy.", "In one direction its order has next to no stiffness, since its layers or chains are hardly coupled or since couplings cancel, and a lone layer or chain of such spins never quite orders. So the Monte Carlo's figure is only an estimate: the temperature at which the order spreads across the finite sample that was simulated, or across one of its layers. Whether and where the real crystal orders would depend on its anisotropy and on quantum fluctuations, which are left out.", "The magnons are from linear spin-wave theory without anisotropy, and long waves travel at 18 km/s in the fastest direction. The long waves' speed in the slowest direction couldn't be settled.", "With the same couplings, quantum spins that all had one S would have mean-field and Curie–Weiss temperatures (S + 1)/S times as large as these classical ones. But the model's moments differ in size, and if the real spins do too, no such factor holds.", "The remaining notes are on the crystal's structure and ground state.", "Another structure of this formula, one from the Materials Project in space group Amm2, lies 18 meV per atom below the crystal.", "Its opposed Fe moments are equal, as in an antiferromagnet, and it counts as ferrimagnetic only because no symmetry relates their sites."]}, "run_times": {"this_property": ["r²SCAN+U single point, 8 runs (12 atoms, 5×5×5 k-mesh, spin-polarised): 49 to 69 s each on 4 vCPUs (Intel Xeon), summing to 8.2 min.", "r²SCAN+U single point, 16 runs (24 atoms, spin-polarised): from 19 s (72 k-points) to 56 s (75 k-points) on 16 vCPUs, summing to 8.8 min.", "UppASD, classical Heisenberg Monte Carlo temperature scan with the model's ground state and spin waves (4 spins and 19 couplings per cell, supercells of some thousands of spins): 46 s on 16 vCPUs (Intel Xeon).", "Together these used 3.1 vCPU-hours."]}}